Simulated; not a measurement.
{"formula": "CaAl4S7", "space_group": "Pmn2_1", "property": "refractive index and optical absorption", "method": {"name": "r²SCAN by independent particles, moved to HSE06's gap, without excitons, local fields, phonons or spin–orbit coupling", "program": "dft", "known_error": "In our tests on 54 crystals with direct gaps over 1.2 eV, it missed the refractive index measured below the gap by 3% on average, while Abbe numbers were about a quarter too high, and absorption near the edge was often only half the measured."}, "notes": ["The remaining notes are on the crystal's structure and ground state.", "The gap in r²SCAN is typically 20 to 30% too narrow, by our tests."], "caution": "The crystal's structure or ground state is in some doubt; see the notes after the results.", "structure": {"cell": {"a": 15.141, "b": 6.278, "c": 5.874}, "sites": [["Ca", "2a", 0, 0.0209, 0], ["Al", "4b", 0.1206, 0.6591, 0.4576], ["Al", "4b", 0.2449, 0.179, 0.4715], ["S", "2a", 0, 0.8483, 0.5534], ["S", "4b", 0.1178, 0.3222, 0.5705], ["S", "4b", 0.1235, 0.6953, 0.0758], ["S", "4b", 0.2535, 0.1712, 0.0809]], "relaxed_in": "r²SCAN", "starting_structure": "a guess, made by putting other elements into a known structure and scaling its cell"}, "values": {"refractive_index_at_long_wavelengths": 2.11, "electronic_permittivity": 4.47, "refractive_index_at_589_nm": 2.19, "refractive_index_at_589_nm_by_polarisation": {"along a": 2.19, "along b": 2.18, "along c": 2.19}, "birefringence_at_long_wavelengths": 0.015, "birefringence_at_589_nm": 0.016, "abbe_number": 22, "onset_of_direct_absorption_at_1_per_μm_eV": 4.62, "onset_above_band_gap_eV": 0.27, "onset_of_direct_absorption_at_10_per_μm_eV": 4.8, "direct_absorption_at_589_nm_per_μm": 0, "efficiency_of_an_ideal_solar_cell_0.5_μm_thick_by_direct_absorption_percent": 0.0}, "ground_state": {"method": "r²SCAN", "program": "dft", "energy_above_hull_meV_per_atom": 67, "magnetic_order": "none"}, "notes_on_the_results": {"notes": ["Every transition is moved up by 0.49 eV, which makes the least direct gap 4.49 eV, as in HSE06. The band gap in HSE06 is 4.35 eV, and without phonons nothing is absorbed between the two.", "The transition across r²SCAN's least direct gap, at Γ, is forbidden or nearly so: its Kane energy 2|p|²/m is under 0.01 eV. The first transition at that point whose mean Kane energy is 1 eV or more lies 0.12 eV higher.", "The polarisations' onsets lie close together: their spread, from where one reaches 1 per μm to where all do, is 0.05 eV.", "Up to 11 eV, the mean ε₂, smoothed by 0.1 eV, has a peak of 8.5 at 7.2 eV.", "The onsets share the error of HSE06's gap. In our tests on crystals other than halides to which it gave 4 to 6 eV, HSE06 missed 14 measured band gaps by 0.4 eV on average, nearly always too narrow, and 28 edges of absorption by as much, either way.", "The remaining notes are on the crystal's structure and ground state.", "The crystal's relaxation moved far from the starting structure.", "Another structure of this formula, one built by analogy with a form of BaAl₄S₇, in space group Pmn2_1 too but with its atoms arranged differently, lies 15 meV per atom below the crystal."]}, "run_times": {"this_property": ["HSE06 single point with band energies (24 atoms, 12 k-points, bands at 9 k-points): 30 s on 16 vCPUs (AMD EPYC).", "r²SCAN single point with independent-particle optics (24 atoms, 32 k-points, 16-point k-mesh for the optics, 177 bands, k·p interpolation between the k-points): 1.9 min on 4 vCPUs (AMD EPYC).", "r²SCAN single point with independent-particle optics (24 atoms, 32 k-points, 1 k-point for the optics, 63 empty bands): 41 s on 4 vCPUs (AMD EPYC).", "Together these used 18 vCPU-minutes."]}}